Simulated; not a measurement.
{"material": "amorphous SiO₂/largely crystalline HfO₂ with an oxide layer of 75% Ta and 25% Pr", "family": "dipole layers between amorphous silica and largely crystalline hafnia", "design": {"dopant": "Pr", "codopant": "Ta", "share": 75}, "added_cations_1e14_per_cm2": {"Pr": 1.81, "Ta": 5.44}, "method": "Learned potentials made this structure. NEP89 quenched the two films, and PET-MAD relaxed them, and then, with every mass set to 25 u, melted the middle of the stack at 5000 K, held it at 3200 K for 4.5 ps, cooled it to 1400 K in 9 ps and then to 100 K, and relaxed it. r²SCAN in our DFT code at 500 eV (PAW, Γ point, dipole correction) then relaxed it for up to 12 steps, towards 0.12 eV/Å. Atoms tagged 0 stayed where the potentials put them, and those tagged 2 moved as one body. The undoped stacks' and crystalline oxides' values were calculated beforehand in our DFT code, with the same PAW files. A threshold shift is the vacuum step of a blank, which is the same stack with a layer of HfO₂, less this stack's. The learned potential is poor for open 4f shells, so it melted La in place of Pr, and only the DFT relaxation tells the two apart. There Pr is trivalent, with its 4f electrons held in the core, so their levels are left out of the gap.", "check_against_measurements": "This method missed its check: for six elements, differences between mean shifts were 0.32 V off, where 0.25 was allowed and predicting no change gives 0.44. That supports a large change's direction, and not its size. The other quantities are unchecked. No measured shift was compared for Pr.", "limits": "There is no silicon channel, gate metal or fixed charge, and the layer was put at the interface by hand. The potentials have no explicit long-range electrostatics. PET-MAD's energies favour large dipoles more than r²SCAN's do, so it probably exaggerates differences between layers. The slab's free faces can set its gap. The melt's height is fixed by an assumed volume for each oxide, which the added thickness mostly repeats.", "note": "This is one small glass. Its step scatters from glass to glass by 0.6 to 1.2 V, depending on the layer, so only the mean of many is a prediction. A state's shares are as our DFT code divides it among the atoms, and another division would give other shares.", "caution": "Some of these results are doubtful; see the notes after them.", "zero_of_the_shifts": "The blank only adds HfO₂ to HfO₂, which should shift nothing, yet its vacuum step lies 0.26 ± 0.05 V from that of the stack with no layer, for an unknown cause. So the zero of these shifts is unsure by about that much, and those from the blank were mostly more negative than the measured ones. This layer's mean shift is negative from the blank and positive from the stack with no layer, so the calculation doesn't show which way it moves a threshold.", "threshold_shift_of_all_cells_V": {"mean": -0.26, "standard_error": 0.074, "cells": 127, "mean_from_the_stack_with_no_layer": 0.009}, "r2SCAN": {"vacuum_step_hafnia_less_silica_eV": -1.702, "slab_gap_eV": 4.104, "highest_filled_state_shares": {"Si": 0.02, "O": 0.95, "Hf": 0.0, "Ta": 0.01, "Pr": 0.01}, "lowest_empty_state_shares": {"Si": 0.0, "O": 0.39, "Hf": 0.52, "Ta": 0.08, "Pr": 0.0}, "threshold_shift_V": 0.435, "largest_force_left_eV_per_angstrom": 0.086, "dopants": {"Pr": {"effective_coordination_number": 4.69, "oxygen_bond_angstrom": 2.348, "share_of_its_oxygens_on_Si": 0.5, "share_of_its_oxygens_on_Hf": 0.3}, "Ta": {"effective_coordination_number": 5.01, "oxygen_bond_angstrom": 1.936, "share_of_its_oxygens_on_Si": 0.38, "share_of_its_oxygens_on_Hf": 0.52}}, "Si_O_Si_bridges": 41, "oxygens_on_one_Si": 15, "O_O_bonds": 0}, "structure_from_the_learned_potentials": {"cell_angstrom": [10.5, 10.5, 30.0], "elements": "Si O Si O O O O O O Si O O Si O O O Si O O O Si O O O Si O O O O O Si O Si Si Si Si Si Si O O O O O Si Si O O O Si O O Si O Si Si O O Si O Si O O O O Si O O O O O Si O O O O Hf O O O O Hf O O Hf O Hf Hf O O O O O Hf O Hf O Hf O Hf Hf Hf O Hf O Hf O Hf O Hf O O Hf O O Hf O Hf O O O O O O Hf Hf Hf Hf O O O O Hf O O O O O O O O O Hf O O O O Ta O Ta O Pr O O O O O Ta O Ta O O O O O Ta O O Ta O Pr", "tags": "11010110011110111000000011111010111100011100100100101001100110111001000112222112122212121111211211121212221122211211221112111221122222221111221211111111111111111111111111", "positions_angstrom": [[0.532, 3.989, 14.035], [5.836, 10.167, 18.967], [9.562, 9.841, 6.665], [10.248, 7.491, 11.862], [8.583, 8.67, 6.057], [0.396, 3.526, 12.411], [1.166, 1.031, 12.677], [3.155, 3.699, 8.221], [9.185, 4.072, 5.961], [3.706, 5.615, 11.579], [1.82, 10.37, 10.227], [1.376, 7.875, 9.722], [7.915, 7.32, 9.649], [2.905, 9.26, 7.953], [3.804, 8.648, 10.466], [6.119, 3.527, 10.233], [2.509, 9.03, 9.531], [1.441, 1.63, 7.656], [7.373, 2.01, 6.14], [2.531, 6.176, 7.67], [7.741, 3.559, 6.592], [5.068, 5.57, 7.95], [2.299, 7.861, 5.73], [6.284, 1.317, 8.412], [2.092, 0.09, 11.821], [1.356, 2.984, 10.003], [9.458, 6.854, 9.375], [7.094, 6.033, 10.195], [0.499, 8.481, 14.66], [8.574, 0.166, 7.682], [8.84, 8.45, 12.2], [7.752, 3.458, 8.247], [3.666, 8.768, 12.138], [7.038, 2.483, 9.338], [6.543, 4.824, 11.135], [5.96, 10.386, 17.324], [7.122, 0.737, 7.155], [2.515, 6.272, 6.053], [0.587, 4.054, 7.676], [3.68, 0.02, 12.133], [5.552, 9.127, 16.446], [3.562, 5.742, 9.995], [2.121, 0.061, 5.752], [1.067, 1.28, 6.087], [7.592, 7.087, 14.709], [4.037, 5.784, 5.576], [10.129, 0.573, 5.753], [0.793, 5.458, 10.611], [3.575, 5.255, 8.505], [0.416, 9.106, 7.177], [5.236, 5.358, 11.962], [7.108, 8.424, 6.756], [8.261, 5.654, 14.72], [5.492, 5.781, 6.39], [1.964, 9.177, 6.627], [8.021, 8.46, 10.796], [9.338, 9.864, 12.66], [1.657, 3.068, 8.392], [7.347, 8.009, 8.316], [1.338, 4.069, 11.216], [7.581, 4.435, 12.316], [6.373, 9.893, 6.597], [3.108, 6.981, 12.206], [2.759, 4.351, 11.955], [0.235, 6.939, 10.345], [0.985, 2.749, 5.378], [1.237, 5.369, 5.505], [8.115, 1.797, 10.271], [6.233, 7.219, 6.124], [6.572, 4.59, 6.064], [0.334, 4.105, 6.075], [7.864, 7.71, 13.242], [3.623, 3.579, 16.722], [2.352, 8.055, 22.801], [0.59, 3.122, 24.616], [4.101, 6.942, 23.088], [5.847, 5.535, 22.602], [4.027, 9.12, 21.146], [0.066, 10.109, 16.827], [7.606, 0.315, 24.553], [5.862, 8.861, 20.624], [4.097, 3.126, 24.615], [0.596, 0.313, 24.559], [4.095, 1.691, 23.09], [2.806, 7.036, 14.715], [0.601, 6.939, 23.095], [9.317, 3.558, 20.497], [7.593, 3.124, 24.612], [7.669, 9.824, 20.82], [9.491, 6.374, 19.707], [0.577, 8.252, 21.06], [2.921, 9.382, 15.95], [9.344, 4.274, 24.19], [0.844, 1.94, 16.823], [5.782, 3.405, 20.59], [2.34, 0.278, 22.605], [9.179, 8.35, 20.447], [9.595, 3.376, 14.514], [7.721, 0.791, 19.47], [2.343, 4.274, 24.19], [2.105, 9.496, 20.754], [5.845, 2.806, 22.795], [0.598, 0.914, 18.65], [4.094, 5.565, 24.556], [0.591, 1.688, 23.088], [4.108, 8.374, 24.616], [7.186, 6.181, 19.141], [8.229, 5.579, 17.465], [5.846, 4.275, 24.184], [7.601, 8.374, 24.614], [5.852, 8.058, 22.793], [3.869, 6.075, 18.839], [0.646, 3.582, 21.177], [9.344, 5.534, 22.609], [2.5, 3.441, 20.454], [2.113, 2.377, 18.803], [9.354, 9.527, 24.186], [9.355, 8.056, 22.801], [6.519, 3.7, 15.571], [1.04, 0.765, 20.642], [9.549, 9.913, 19.106], [0.606, 8.371, 24.622], [2.303, 4.781, 18.749], [5.508, 3.178, 17.131], [2.044, 8.341, 17.512], [7.597, 1.69, 23.084], [5.854, 9.524, 24.185], [7.568, 2.133, 21.037], [7.455, 7.303, 21.004], [5.849, 0.282, 22.602], [7.592, 5.567, 24.562], [7.601, 6.941, 23.089], [4.098, 0.315, 24.558], [2.342, 2.802, 22.804], [9.35, 0.281, 22.598], [2.338, 5.53, 22.606], [9.365, 1.922, 19.277], [3.706, 7.089, 17.04], [4.115, 2.195, 20.979], [1.676, 3.302, 14.917], [0.595, 5.563, 24.567], [2.353, 9.524, 24.19], [5.644, 4.936, 18.327], [9.344, 2.809, 22.796], [0.08, 7.648, 17.555], [2.052, 9.94, 18.704], [1.8, 3.581, 17.109], [4.171, 4.72, 20.494], [1.347, 7.321, 13.61], [4.562, 8.609, 13.5], [9.21, 1.542, 12.13], [5.445, 7.265, 19.481], [0.797, 5.153, 16.612], [6.303, 2.397, 18.907], [0.602, 5.601, 13.842], [5.28, 1.214, 16.776], [9.989, 5.728, 17.928], [5.997, 6.968, 15.057], [9.028, 9.046, 17.233], [8.292, 8.143, 15.777], [7.655, 0.057, 17.329], [7.504, 4.602, 20.364], [7.538, 2.062, 13.59], [8.002, 8.07, 18.56], [4.408, 8.014, 15.343], [10.245, 4.072, 18.727], [2.588, 7.561, 19.309], [7.748, 3.804, 14.155], [1.973, 9.003, 12.515], [1.391, 0.417, 15.026]]}, "structure_after_r2SCAN": {"cell_angstrom": [10.5, 10.5, 30.0], "elements": "Si O Si O O O O O O Si O O Si O O O Si O O O Si O O O Si O O O O O Si O Si Si Si Si Si Si O O O O O Si Si O O O Si O O Si O Si Si O O Si O Si O O O O Si O O O O O Si O O O O Hf O O O O Hf O O Hf O Hf Hf O O O O O Hf O Hf O Hf O Hf Hf Hf O Hf O Hf O Hf O Hf O O Hf O O Hf O Hf O O O O O O Hf Hf Hf Hf O O O O Hf O O O O O O O O O Hf O O O O Ta O Ta O Pr O O O O O Ta O Ta O O O O O Ta O O Ta O Pr", "tags": "11010110011110111000000011111010111100011100100100101001100110111001000112222112122212121111211211121212221122211211221112111221122222221111221211111111111111111111111111", "positions_angstrom": [[0.547, 3.955, 14.046], [5.812, 10.08, 18.952], [9.562, 9.841, 6.665], [10.224, 7.475, 11.846], [8.583, 8.67, 6.057], [0.408, 3.478, 12.42], [1.168, 0.979, 12.707], [3.155, 3.699, 8.221], [9.185, 4.072, 5.961], [3.709, 5.581, 11.582], [1.817, 10.352, 10.233], [1.364, 7.858, 9.711], [7.911, 7.286, 9.632], [2.905, 9.26, 7.953], [3.8, 8.61, 10.454], [6.118, 3.496, 10.232], [2.505, 9.012, 9.529], [1.441, 1.63, 7.656], [7.373, 2.01, 6.14], [2.531, 6.176, 7.67], [7.741, 3.559, 6.592], [5.068, 5.57, 7.95], [2.299, 7.861, 5.73], [6.284, 1.317, 8.412], [2.095, 0.054, 11.83], [1.352, 2.98, 10.003], [9.455, 6.82, 9.364], [7.084, 5.996, 10.156], [0.518, 8.49, 14.624], [8.574, 0.166, 7.682], [8.817, 8.423, 12.18], [7.752, 3.458, 8.247], [3.67, 8.741, 12.122], [7.051, 2.47, 9.336], [6.55, 4.798, 11.12], [5.933, 10.325, 17.314], [7.122, 0.737, 7.155], [2.515, 6.272, 6.053], [0.587, 4.054, 7.676], [3.682, -0.008, 12.122], [5.531, 9.061, 16.44], [3.555, 5.717, 9.999], [2.121, 0.061, 5.752], [1.067, 1.28, 6.087], [7.572, 7.043, 14.678], [4.037, 5.784, 5.576], [10.129, 0.573, 5.753], [0.793, 5.445, 10.642], [3.575, 5.255, 8.505], [0.416, 9.106, 7.177], [5.244, 5.333, 11.948], [7.108, 8.424, 6.756], [8.239, 5.61, 14.692], [5.492, 5.781, 6.39], [1.964, 9.177, 6.627], [7.999, 8.42, 10.779], [9.312, 9.841, 12.625], [1.657, 3.068, 8.392], [7.347, 8.009, 8.316], [1.343, 4.051, 11.227], [7.603, 4.425, 12.29], [6.373, 9.893, 6.597], [3.097, 6.94, 12.208], [2.772, 4.307, 11.956], [0.227, 6.92, 10.34], [0.985, 2.749, 5.378], [1.237, 5.369, 5.505], [8.163, 1.797, 10.228], [6.233, 7.219, 6.124], [6.572, 4.59, 6.064], [0.334, 4.105, 6.075], [7.843, 7.69, 13.225], [3.623, 3.578, 16.776], [2.359, 7.744, 22.734], [0.596, 2.811, 24.549], [4.108, 6.631, 23.021], [5.854, 5.224, 22.535], [4.019, 8.984, 21.114], [0.02, 10.076, 16.801], [7.612, 0.004, 24.486], [5.855, 8.75, 20.605], [4.104, 2.815, 24.548], [0.602, 0.002, 24.492], [4.102, 1.38, 23.023], [2.788, 7.0, 14.703], [0.608, 6.628, 23.028], [9.338, 3.493, 20.458], [7.6, 2.814, 24.545], [7.656, 9.72, 20.772], [9.533, 6.274, 19.714], [0.577, 8.153, 21.024], [2.919, 9.346, 15.925], [9.35, 3.964, 24.122], [0.858, 1.879, 16.828], [5.797, 3.239, 20.623], [2.346, -0.033, 22.538], [9.174, 8.26, 20.435], [9.62, 3.358, 14.555], [7.732, 0.69, 19.43], [2.35, 3.963, 24.123], [2.117, 9.339, 20.663], [5.852, 2.495, 22.728], [0.593, 0.863, 18.657], [4.1, 5.255, 24.489], [0.598, 1.377, 23.02], [4.114, 8.063, 24.549], [7.174, 6.082, 19.085], [8.271, 5.518, 17.427], [5.853, 3.965, 24.117], [7.608, 8.063, 24.547], [5.858, 7.747, 22.726], [3.885, 5.972, 18.741], [0.651, 3.542, 21.143], [9.351, 5.224, 22.542], [2.512, 3.361, 20.463], [2.102, 2.32, 18.815], [9.361, 9.216, 24.118], [9.361, 7.745, 22.734], [6.538, 3.58, 15.52], [1.029, 0.671, 20.668], [9.54, 9.839, 19.087], [0.613, 8.06, 24.555], [2.255, 4.744, 18.794], [5.519, 3.126, 17.097], [2.036, 8.274, 17.461], [7.603, 1.38, 23.016], [5.861, 9.213, 24.118], [7.553, 1.985, 21.01], [7.469, 7.165, 20.963], [5.855, -0.029, 22.535], [7.599, 5.256, 24.495], [7.608, 6.63, 23.022], [4.104, 0.004, 24.491], [2.349, 2.492, 22.737], [9.356, -0.03, 22.531], [2.344, 5.219, 22.539], [9.36, 1.84, 19.268], [3.695, 7.021, 16.984], [4.118, 2.057, 20.946], [1.691, 3.254, 14.923], [0.602, 5.252, 24.5], [2.359, 9.213, 24.123], [5.663, 4.958, 18.145], [9.35, 2.498, 22.729], [0.074, 7.605, 17.538], [2.015, 9.872, 18.654], [1.792, 3.537, 17.129], [4.239, 4.591, 20.39], [1.344, 7.29, 13.591], [4.567, 8.571, 13.478], [9.28, 1.501, 12.071], [5.421, 7.148, 19.486], [0.836, 5.127, 16.614], [6.307, 2.355, 18.875], [0.608, 5.563, 13.834], [5.258, 1.158, 16.77], [10.013, 5.669, 17.936], [5.979, 6.918, 15.022], [9.014, 8.978, 17.21], [8.274, 8.087, 15.753], [7.629, -0.015, 17.305], [7.493, 4.484, 20.274], [7.622, 2.025, 13.506], [8.016, 7.981, 18.555], [4.402, 7.968, 15.314], [10.237, 3.966, 18.666], [2.602, 7.5, 19.242], [7.78, 3.751, 14.122], [1.978, 8.964, 12.49], [1.379, 0.384, 15.039]]}, "notes_on_the_results": {"known_limit": "Where our DFT code holds a lanthanide's 4f shell in the core, it uses pslibrary's PAW files with an added f projector. That projector was set by agreement with VASP, so a repeat in VASP isn't wholly independent. "}, "run_times": ["melt and quench of 2 cells with the learned potential PET-MAD, 64 runs (170 atoms): 3,091 to 5,997 s each on 4 vCPUs (AMD EPYC, Intel Xeon).", "r²SCAN relaxation in our DFT code, 128 runs (170 atoms): 136 to 836 s each on 16 vCPUs (AMD EPYC, Intel Xeon).", "HSE06 single point in our DFT code, 4 runs (170 atoms): 491 to 578 s each on 16 vCPUs (AMD EPYC)."]}